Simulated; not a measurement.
{"formula": "VSe2", "space_group": "R3m", "property": "band gap and magnetic moments under pressure", "method": {"name": "r²SCAN+rVV10, from cells of slightly less and more volume with the shape and atoms relaxed, at 0 K", "program": "dft", "known_error": "In our tests of r²SCAN on nine mostly stiff crystals without moments, the gap's dE/d ln V was on average 1.0 eV from the measured one and its dE/dP 7 meV per GPa, though a soft crystal's error per GPa can be many times that, and those tests say nothing of a magnet's slopes."}, "notes": ["Its molecules, chains or layers are only weakly bound to one another, so the modulus, and any slope per GPa, is rough.", "The remaining notes are on the crystal's structure and ground state.", "Without a U, the gap in r²SCAN+rVV10 of a compound with moments on an open d shell can be several times too narrow.", "r²SCAN+rVV10 can choose the wrong magnetic order, or give one to a crystal that really has none."], "caution": "Some of these results are doubtful; see the notes after them.", "structure": {"cell": {"a": 3.336, "c": 19.167}, "sites": [["V", "3a", 0, 0, 0], ["Se", "3a", 0, 0, 0.2509], ["Se", "3a", 0, 0, 0.416]], "relaxed_in": "r²SCAN+rVV10", "starting_structure": "a guess, made by putting other elements into another crystal's structure, and relaxing or resizing it with learned potentials"}, "values": {"gap_slope_with_pressure_meV_per_GPa": -48.5, "gap_slope_with_log_volume_eV": 1.62, "least_direct_gap_slope_with_log_volume_eV": -0.58, "log_moment_slope_with_log_volume": 0.42, "hydrostatic_bulk_modulus_GPa": 33.3}, "measured": ["Measured on VSe2 (1T trigonal, P-3m1): bulk modulus 46.5 GPa (300 K, high-pressure powder x-ray diffraction)."], "ground_state": {"method": "r²SCAN+rVV10", "program": "dft", "energy_above_hull_meV_per_atom": 5, "band_gap_eV": 0.33, "magnetic_order": "antiferromagnetic", "kind_of_order_is_decided_in_this_method": false}, "notes_on_the_results": {"notes": ["With 1% less and more volume (steps of 0.01 in ln V), and the shape and atoms relaxed, in the same magnetic order, the pressure changes by +0.35 and −0.31 GPa, which is a bulk modulus of 33.3 GPa. Each 1% of volume changes a by 0.12% and c by 0.76%.", "The r²SCAN+rVV10 gap changes by −17 meV when squeezed and by +15 meV when stretched, so dE/d ln V is 1.62 eV and dE/dP is −48.5 meV per GPa.", "The least direct gap changes by +6 meV when squeezed and by −6 meV when stretched, so its dE/d ln V is −0.58 eV and its dE/dP is 17.5 meV per GPa.", "The integral of the spin density's size, which is 0.51 μB per atom, changes by −0.44% when squeezed and by +0.41% when stretched, so d ln m/d ln V is 0.42.", "A slope of under 1 eV in the volume is within the method's error, so even its sign is unsure.", "The remaining notes are on the crystal's structure and ground state.", "The magnetic order is undecided, since the lowest states are too close to rank with confidence.", "The gap depends on the order: in r²SCAN+rVV10 and on the same k-points, another state, with a net moment of 1.0 μB per formula unit, has a gap that is 0.11 eV narrower."]}, "run_times": {"this_property": ["r²SCAN+rVV10 relaxation in a fixed cell, 5 runs (6 atoms, 361 k-points, spin-polarised): from 8 s (1 step) to 14 s (2 steps) on 16 vCPUs (AMD EPYC), summing to 57 s.", "r²SCAN+rVV10 single point with band energies, 3 runs (6 atoms, 361 k-points, bands at 42 k-points, spin-polarised): 20 to 27 s each on 4 vCPUs (AMD EPYC), summing to 68 s.", "Together these used 20 vCPU-minutes."]}}